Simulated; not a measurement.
{"formula": "RhPd14Ga", "space_group": "Amm2", "property": "orbital make-up of the electronic states", "method": {"name": "r²SCAN, with Löwdin's projections of the states", "program": "our DFT code", "known_error": "In our tests on 61 crystals, our DFT code and VASP agreed within 0.05 eV on a centre and 1 point on a share nine times in ten, but another choice of orbitals often changes a share by 10 to 60% of itself, and typically moves a centre by 0.1 eV, or by 0.3 for an early metal's d and 0.7 for a metal's p."}, "notes": ["Our DFT code projects the states on free atoms' orbitals, made orthogonal by Löwdin's method, and our own script averages over energy, so counts and shares are approximate.", "A shell's centre is the mean energy of the middle 80% of its filled states, over all its element's atoms, and its marks are the means around their 10% and 90% points. Its count includes its share of the bonds, so a formally empty shell has one too.", "Energies are from the Fermi level, and states are counted down to −12 eV, or −17 for Ga 4s and Ga 4p. A shell may have gaps between its marks, so its centre is a mean and needn't be a level. Weight in a distant band can pull a mark far out, and the centre too.", "Densities of states are of both spins, and are converged to about 5%, except beside narrow peaks and in dips. Those at the Fermi level are averaged over about 0.1 eV, so beside a steep edge they take in its tail.", "The rest of the states lies in shells that aren't named, such as most elements' outer s, or in no orbital, as between the atoms. Most metals' empty p shells aren't projected on, so their neighbours' counts and shares take in part of that weight.", "The remaining notes are on the crystal's structure and ground state.", "r²SCAN can give a metal moments that are too large, or that the real one lacks, and can choose the wrong order."], "caution": "The crystal's structure or ground state is in some doubt; see the notes after the results.", "structure": {"cell": {"a": 9.025, "b": 5.505, "c": 9.557}, "sites": [["Rh", "2a", 0, 0, 0], ["Pd", "2b", 0.5, 0, 0.1667], ["Pd", "2b", 0.5, 0, 0.667], ["Pd", "4c", 0.2474, 0, 0.3356], ["Pd", "4c", 0.2497, 0, 0.8352], ["Pd", "4d", 0, 0.2489, 0.7533], ["Pd", "4e", 0.5, 0.2493, 0.4174], ["Pd", "8f", 0.2434, 0.2486, 0.5831], ["Ga", "2a", 0, 0, 0.5]], "relaxed_in": "r²SCAN", "starting_structure": "a calculated one from the Alexandria database"}, "values": {"filled_shells": {"Rh 4d": {"electrons_per_atom": 8.2, "centre_eV": -2.43, "lower_mark_eV": -4.8, "upper_mark_eV": -0.4}, "Pd 4d": {"electrons_per_atom": 9.3, "centre_eV": -2.63, "lower_mark_eV": -4.7, "upper_mark_eV": -0.6}, "Ga 4s": {"electrons_per_atom": 1.1, "centre_eV": -7.07, "lower_mark_eV": -8.3, "upper_mark_eV": -1.6}, "Ga 4p": {"electrons_per_atom": 2.0, "centre_eV": -3.91, "lower_mark_eV": -5.5, "upper_mark_eV": -1.4}}, "states_at_the_fermi_level_per_eV_per_atom": 1.15, "mean_states_per_eV_per_atom_in_ranges_from_the_fermi_level": {"−1.5 to 0 eV": 1.66, "−0.3 to 0 eV": 1.5, "0 to 0.3 eV": 0.91, "0 to 1.5 eV": 0.47}, "shares_at_the_fermi_level_percent": {"Pd 4d": 85, "Rh 4d": 8, "Ga 4p": 1, "Ga 4s": 1, "the rest": 5}, "states_at_the_fermi_level_per_eV_per_atom_of_its_element": {"Rh 4d": 1.46, "Pd 4d": 1.12, "Ga 4s": 0.12, "Ga 4p": 0.17}}, "ground_state": {"method": "r²SCAN", "program": "our DFT code", "energy_above_hull_meV_per_atom": 41, "magnetic_order": "ferromagnetic"}, "notes_on_the_results": {"notes": ["Within 1.5 eV of the Fermi level the density of states, per eV and atom and averaged over about 0.1 eV, is highest (1.95) at −0.35 eV. Within 1.5 eV of the Fermi level it is lowest (0.25) at the upper end of that range.", "The remaining notes are on the crystal's structure and ground state.", "The ground state leaves out spin–orbit coupling, which is strong on Rh, and can change or remove the moments, and with them the order and any gap."]}, "run_times": {"this_property": ["Our DFT code, r²SCAN single point with density of states (16 atoms, 256 k-points, 1,568-point k-mesh for the density of states, spin-polarised): 7.7 min on 16 vCPUs (Intel Xeon)."]}}